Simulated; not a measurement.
{"formula": "CaTiNi2", "space_group": "P4/mmm", "property": "optical response and colour of a metal", "method": {"name": "r²SCAN", "program": "dft", "known_error": "In our tests on 21 metals, its reflectance near 633 nm missed the measured one by 4 percentage points in the median, but by 19 to 28 in copper, TiN and AuAl₂, and in an earlier test by 38 in VN."}, "notes": ["The spectrum is that of independent particles, without local fields or spin–orbit coupling. The free electrons' damping isn't calculated, but taken as 0.1 eV. The transitions between bands are smeared by 0.1 eV, and their lifetimes, which would smooth peaks and dips, are left out.", "A reflectance is a flat surface's at normal incidence, and the colour is that of its mirror reflection in daylight. They and ε are means over polarisations. The film is free-standing and has that mean ε, and the sunlight is AM1.5G. The sphere is far smaller than the wavelength, and a value for a range is a mean over photon energy. The dip is the lowest clear local minimum from 390 to 750 nm, and its place is only rough.", "The lowest plasmon is taken as the first energy at which ε₁ rises through zero with an ε₂ under 2, or under 5 if that zero is sharp. The strongest peak of energy loss can lie far higher. Over 8 eV ε₁ often grazes zero, so the plasmon can be many eV wide, and another zero could have counted. Its energy hasn't been tested against measurement."], "structure": {"cell": {"a": 3.089, "c": 6.818}, "sites": [["Ca", "1a", 0, 0, 0], ["Ti", "1b", 0, 0, 0.5], ["Ni", "2h", 0.5, 0.5, 0.3139]], "relaxed_in": "r²SCAN", "starting_structure": "a calculated one from the Alexandria database"}, "values": {"unscreened_plasma_energy_of_free_electrons_eV": 4.18, "least_unscreened_plasma_energy_over_polarisations_eV": 3.12, "polarisation_of_plasmon_and_onset": "across c", "lowest_plasmon_eV": 12.88, "interband_onset_eV": null, "reflectance_percent": {"450 nm": 39, "550 nm": 59, "633 nm": 52, "650 nm": 51}, "permittivity_at_633_nm": {"ε1": 1.5, "ε2": 20}, "dip_in_reflectance": {"wavelength_nm": 430, "reflectance_percent": 37}, "interband_ε2": {"0.5 eV": 40, "0.75 eV": 66, "1 eV": 36, "1.25 eV": 20, "1.5 eV": 15, "2 eV": 20, "3 eV": 13, "5 eV": 5.1}, "colour_CIELAB": {"L*": 79, "a*": -6, "b*": 16, "C*": 17}, "sunlight_absorbed_by_an_opaque_piece_percent": 42, "daylight_through_a_10_nm_film_percent": 27, "width_of_hyperbolic_range_eV": 0.0, "absorption_of_a_small_sphere_in_water_um2_per_um3": {"400 to 700 nm": 18, "700 to 1350 nm": 6.0}, "mean_interband_ε2_from_800_to_2500_nm": 37}, "ground_state": {"method": "r²SCAN", "program": "dft", "energy_above_hull_meV_per_atom": 131, "magnetic_order": "none"}, "notes_on_the_results": {"notes": ["The free electrons' plasma energy is 4.18 eV (4.6 across c and 3.1 along c). The plasmon is given for light polarised across c, where the crystal conducts best. That polarisation's ε₁ first rises through zero at 0.57 eV, but with an ε₂ of 76 that is too damped to count as a plasmon. The lowest zero that is sharp, or has little loss, is the plasmon at 12.88 eV.", "Up to 8 eV, the mean ε₂ of the transitions between bands has local peaks of 66 at 0.8 eV, 21 at 2.0 eV, 15 at 3.2 eV and 5.4 at 6.0 eV. For light polarised across c, the ε₂ of the transitions between bands is already over 1 at 0.3 eV, the lowest energy that is looked at, so no onset is given. A clear window, in which it stays under 1 just above the plasmon, is looked for only where the plasmon lies under 5 eV.", "At 633 nm, by axis, ε is −0.20 + 16i across c and 5.0 + 28i along c. Depending on the polarisation, it reflects 50% across c and 57% along c, a contrast of 7 points.", "Between 0.5 and 5 eV, a small sphere of it in water absorbs with its most prominent peak at 2.56 eV, where its cross-section for each volume is 26 μm² per μm³ and ε is −2.7 + 9.9i for the polarisation that absorbs most. By 5 eV that cross-section has risen further, to 108. The sphere's plasmon needs ε₁ near −3.5 and a small ε₂.", "From 0.65 eV to 1.89 eV, ε₁ is negative for one polarisation and positive for another, and that is the widest of several such stretches. But to count as hyperbolic it has to be larger in size than ε₂ in both, and no such range is 0.05 eV wide. Within that stretch it comes nearest at 1.59 eV, where ε is −8.1 + 12i across c and 14 + 20i along c."]}, "run_times": {"this_property": ["r²SCAN single point with independent-particle optics (4 atoms, 968 k-points, 484-point k-mesh for the optics, 72 bands, k·p interpolation between the k-points): 57 s on 4 vCPUs (Intel Xeon)."]}}